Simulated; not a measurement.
{"formula": "ScZrIr2Ga4", "space_group": "Amm2", "property": "plasma frequency and Fermi velocity", "method": {"name": "r²SCAN", "program": "The DFT code and BoltzTraP2 26.3.1", "known_error": "In our tests on 28 metals, its plasma frequencies missed the measured ones by 13% in the median and were mostly too high, most of all in the magnets Fe and FeSn, at 1.7 and 2.6 times the measured."}, "notes": ["BoltzTraP2 interpolated the bands from 264 irreducible k-points. The sums over the Fermi surface are at 300 K, without spin–orbit coupling. The plasma frequency is Drude's, unscreened. All electrons are taken to have one mean free path λ, which isn't calculated. Correlations that make electrons heavier are left out."], "structure": {"cell": {"a": 6.498, "b": 4.213, "c": 9.728}, "sites": [["Sc", "2a", 0, 0, 0], ["Zr", "2b", 0.5, 0, 0.1694], ["Ir", "2a", 0, 0, 0.2884], ["Ir", "2b", 0.5, 0, 0.8831], ["Ga", "4c", 0.2002, 0, 0.7166], ["Ga", "4c", 0.2994, 0, 0.4553]], "relaxed_in": "r²SCAN", "starting_structure": "a calculated one from the Open Quantum Materials Database"}, "values": {"plasma_frequency_eV": 4.01, "rms_fermi_velocity_1e5_m_per_s": 4.36, "resistivity_times_mean_free_path_1e-16_ohm_m2": 14.4, "lowest_plasma_frequency_eV": 2.9, "highest_plasma_frequency_eV": 4.83, "resistivity_times_mean_free_path_along_best_axis_1e-16_ohm_m2": 9.91, "resistivity_times_mean_free_path_along_worst_axis_1e-16_ohm_m2": 24.5}, "ground_state": {"method": "r²SCAN", "program": "dft", "energy_above_hull_meV_per_atom": 30, "magnetic_order": "none"}, "notes_on_the_results": {"notes": ["The plasma frequency is 4.83 eV along b, 4.06 along c and 2.90 along a, with a root mean square of 4.01. On their own k-mesh, these sums have 0.54 states per eV and atom at the Fermi level.", "The resistivity times λ is 9.91 × 10⁻¹⁶ Ω m² along b, 15.0 along c and 24.5 along a, with a harmonic mean of 14.4."]}, "run_times": {"this_property": ["r²SCAN single point with band energies (8 atoms, 320 k-points, bands at 108 k-points): 31 s on 4 vCPUs (AMD EPYC).", "r²SCAN single point with band energies, 2 runs (8 atoms, 320 k-points): 15 s (bands at 264 k-points) and 20 s (bands at 320 k-points) on 16 vCPUs (AMD EPYC).", "BoltzTraP2, band interpolation and Boltzmann transport, 2 runs (8 atoms, 6 bands): 5 s (264 irreducible k-points) and 6 s (108 irreducible k-points) on 4 vCPUs (AMD EPYC).", "Together these used 12 vCPU-minutes."]}}